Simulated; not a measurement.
{"formula": "Zr6IrAu", "space_group": "I4/mmm", "property": "optical response and colour of a metal", "method": {"name": "r²SCAN", "program": "dft", "known_error": "In our tests on 21 metals, its reflectance near 633 nm missed the measured one by 4 percentage points in the median, but by 19 to 28 in copper, TiN and AuAl₂, and in an earlier test by 38 in VN."}, "notes": ["The spectrum is that of independent particles, without local fields or spin–orbit coupling. The free electrons' damping isn't calculated, but taken as 0.1 eV. The transitions between bands are smeared by 0.1 eV, and their lifetimes, which would smooth peaks and dips, are left out.", "A reflectance is a flat surface's at normal incidence, and the colour is that of its mirror reflection in daylight. They and ε are means over polarisations. The film is free-standing and has that mean ε, and the sunlight is AM1.5G. The sphere is far smaller than the wavelength, and a value for a range is a mean over photon energy.", "The lowest plasmon is taken as the first energy at which ε₁ rises through zero with an ε₂ under 2, or under 5 if that zero is sharp. The strongest peak of energy loss can lie far higher. Over 8 eV ε₁ often grazes zero, so the plasmon can be many eV wide, and another zero could have counted. Its energy hasn't been tested against measurement."], "structure": {"cell": {"a": 4.736, "c": 14.866}, "sites": [["Zr", "4e", 0, 0, 0.2483], ["Zr", "8g", 0, 0.5, 0.1119], ["Ir", "2a", 0, 0, 0], ["Au", "2b", 0, 0, 0.5]], "relaxed_in": "r²SCAN", "starting_structure": "a calculated one from the Alexandria database"}, "values": {"unscreened_plasma_energy_of_free_electrons_eV": 3.49, "least_unscreened_plasma_energy_over_polarisations_eV": 3.08, "polarisation_of_plasmon_and_onset": "across c", "lowest_plasmon_eV": 16.03, "interband_onset_eV": null, "reflectance_percent": {"450 nm": 54, "550 nm": 63, "633 nm": 64, "650 nm": 64}, "permittivity_at_633_nm": {"ε1": -8.6, "ε2": 26}, "interband_ε2": {"0.5 eV": 92, "0.75 eV": 74, "1 eV": 50, "1.25 eV": 40, "1.5 eV": 39, "2 eV": 25, "3 eV": 13, "5 eV": 9.1}, "plasmonic_quality_−ε1/ε2_at_633_nm": 0.34, "colour_CIELAB": {"L*": 83, "a*": 0, "b*": 7, "C*": 7}, "sunlight_absorbed_by_an_opaque_piece_percent": 36, "daylight_through_a_10_nm_film_percent": 21, "width_of_hyperbolic_range_eV": 0.0, "absorption_of_a_small_sphere_in_water_um2_per_um3": {"400 to 700 nm": 16, "700 to 1350 nm": 3.7}, "mean_interband_ε2_from_800_to_2500_nm": 56}, "ground_state": {"method": "r²SCAN", "program": "dft", "energy_above_hull_meV_per_atom": 85, "magnetic_order": "none"}, "notes_on_the_results": {"notes": ["The free electrons' plasma energy is 3.49 eV (3.7 across c and 3.1 along c). The plasmon is given for light polarised across c, where the crystal conducts best. That polarisation's ε₁ first rises through zero at 0.60 eV, but with an ε₂ of 77 that is too damped to count as a plasmon. The lowest zero that is sharp, or has little loss, is the plasmon at 16.03 eV.", "For light polarised across c, the ε₂ of the transitions between bands is already over 1 at 0.3 eV, the lowest energy that is looked at, so no onset is given. A clear window, in which it stays under 1 just above the plasmon, is looked for only where the plasmon lies under 5 eV.", "At 633 nm, depending on the polarisation, it reflects 67% across c and 58% along c, a contrast of 10 points by the unrounded values.", "The absorption of a small sphere of it in water has no strong, clear peak between 0.5 and 5 eV, but rises to 59 μm² per μm³ by 5 eV. The sphere's plasmon needs ε₁ near −3.5 and a small ε₂.", "From 2.56 eV to 2.75 eV, ε₁ is negative for one polarisation and positive for another, and that is the widest of several such stretches. But to count as hyperbolic it has to be larger in size than ε₂ in both, and no such range is 0.05 eV wide. Within that stretch it comes nearest at 2.64 eV, where ε is −6.4 + 14i across c and 0.18 + 16i along c."]}, "run_times": {"this_property": ["r²SCAN single point with independent-particle optics (8 atoms, 400 k-points, 200-point k-mesh for the optics, 138 bands, k·p interpolation between the k-points): 54 s on 4 vCPUs (AMD EPYC)."]}}